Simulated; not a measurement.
{"formula": "Y2Au3In5", "space_group": "Cmc2_1", "property": "plasma frequency and Fermi velocity", "method": {"name": "r²SCAN", "program": "The DFT code and BoltzTraP2 26.3.1", "known_error": "In our tests on 28 metals, its plasma frequencies missed the measured ones by 13% in the median and were mostly too high, most of all in the magnets Fe and FeSn, at 1.7 and 2.6 times the measured."}, "notes": ["BoltzTraP2 interpolated the bands from 1573 irreducible k-points. The sums over the Fermi surface are at 300 K, without spin–orbit coupling. The plasma frequency is Drude's, unscreened. All electrons are taken to have one mean free path λ, which isn't calculated. Correlations that make electrons heavier are left out."], "structure": {"cell": {"a": 4.506, "b": 26.823, "c": 7.493}, "sites": [["Y", "4a", 0, 0.0218, 0], ["Y", "4a", 0, 0.3251, 0.0486], ["Au", "4a", 0, 0.1087, 0.7533], ["Au", "4a", 0, 0.2749, 0.5499], ["Au", "4a", 0, 0.4551, 0.7765], ["In", "4a", 0, 0.0991, 0.3716], ["In", "4a", 0, 0.2059, 0.2588], ["In", "4a", 0, 0.2077, 0.841], ["In", "4a", 0, 0.3802, 0.5066], ["In", "4a", 0, 0.4474, 0.1603]], "relaxed_in": "r²SCAN", "starting_structure": "a calculated one from the Open Quantum Materials Database"}, "values": {"plasma_frequency_eV": 3.24, "rms_fermi_velocity_1e5_m_per_s": 5.69, "resistivity_times_mean_free_path_1e-16_ohm_m2": 28.2, "lowest_plasma_frequency_eV": 2.23, "highest_plasma_frequency_eV": 4.38, "resistivity_times_mean_free_path_along_best_axis_1e-16_ohm_m2": 14.8, "resistivity_times_mean_free_path_along_worst_axis_1e-16_ohm_m2": 67.5}, "ground_state": {"method": "r²SCAN", "program": "dft", "energy_above_hull_meV_per_atom": 13, "magnetic_order": "none"}, "notes_on_the_results": {"notes": ["The plasma frequency is 4.38 eV along a, 2.72 along c and 2.23 along b, with a root mean square of 3.24. On their own k-mesh, these sums have 0.28 states per eV and atom at the Fermi level.", "The resistivity times λ is 14.8 × 10⁻¹⁶ Ω m² along a, 41.9 along c and 67.5 along b, with a harmonic mean of 28.2."]}, "run_times": {"this_property": ["r²SCAN single point with band energies, 10 runs (20 atoms, 120 k-points): from 22 s (bands at 43 k-points) to 2.8 min (bands at 787 k-points) on 16 vCPUs (AMD EPYC), summing to 16 min.", "BoltzTraP2, band interpolation and Boltzmann transport, 5 runs (20 atoms, 8 bands): from 3 s (43 irreducible k-points) to 13 s (1,573 irreducible k-points) on 4 vCPUs (Intel Xeon), summing to 28 s.", "Together these used 4.4 vCPU-hours."]}}